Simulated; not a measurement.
{"formula": "InGeO3", "space_group": "C2/c", "property": "band gap under pressure", "method": {"name": "r²SCAN, from cells of slightly less and more volume with the shape and atoms relaxed, at 0 K", "program": "dft", "known_error": "In our tests of r²SCAN on nine mostly stiff crystals without moments, the gap's dE/d ln V was on average 1.0 eV from the measured one and its dE/dP 7 meV per GPa, though a soft crystal's error per GPa can be many times that."}, "notes": ["The remaining notes are on the crystal's structure and ground state.", "The gap of an oxide of Zn, Cd, In or tetravalent Sn in r²SCAN is often half the real one."], "caution": "Some of these results are doubtful; see the notes after them.", "values": {"gap_slope_with_pressure_meV_per_GPa": null, "gap_slope_with_log_volume_eV": null, "least_direct_gap_slope_with_log_volume_eV": -1.42, "hydrostatic_bulk_modulus_GPa": 97.3}, "structure": {"cell": {"a": 10.461, "b": 9.669, "c": 5.635, "beta": 104.34}, "sites": [["In", "4e", 0, 0.1067, 0.25], ["In", "4e", 0, 0.6884, 0.25], ["Ge", "8f", 0.2173, 0.4111, 0.3027], ["O", "8f", 0.1118, 0.0614, 0.6218], ["O", "8f", 0.1491, 0.491, 0.5289], ["O", "8f", 0.1563, 0.2464, 0.2383]], "relaxed_in": "r²SCAN", "starting_structure": "a calculated one from the Open Quantum Materials Database"}, "ground_state": {"method": "r²SCAN", "program": "dft", "energy_above_hull_meV_per_atom": 134, "band_gap_eV": 2.19, "magnetic_order": "none"}, "notes_on_the_results": {"notes": ["With 2% less and more volume (steps of 0.02 in ln V), and the shape and atoms relaxed, the pressure changes by +2.02 and −1.87 GPa, which is a bulk modulus of 97.3 GPa. Each 1% of volume changes a by 0.37%, b by 0.28% and c by 0.41%, and the angles too.", "The r²SCAN gap changes by +12 meV when squeezed and by −30 meV when stretched. Those make no single slope, as the bottom of the conduction bands moves to another k-point when squeezed. The squeezed side alone gives a dE/d ln V of −0.61 eV and the stretched side −1.48, and neither counts as a result.", "The least direct gap changes by +27 meV when squeezed and by −30 meV when stretched, so its dE/d ln V is −1.42 eV and its dE/dP is 14.6 meV per GPa."]}, "run_times": {"this_property": ["r²SCAN relaxation in a fixed cell, 9 runs (20 atoms, 144 k-points): from 10 s (2 steps) to 34 s (7 steps) on 16 vCPUs (AMD EPYC), summing to 3.4 min.", "r²SCAN single point with band energies, 3 runs (20 atoms, 36 k-points): from 9 s to 12 s (both of those: bands at 60 k-points) on 16 vCPUs (AMD EPYC), summing to 31 s.", "Together these used 62 vCPU-minutes."]}}